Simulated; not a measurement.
{"conductor": "NiAl (CsCl type)", "boundary": "Σ5 (310)[001] symmetric tilt boundary", "disorientation_deg": 36.9, "guest": "Si in place of Al", "series": ["The resistance that guests add to the Σ5 (310)[001] symmetric tilt boundary of NiAl (CsCl type)", "The resistance that Si adds to conductors' grain boundaries"], "method": "Landauer transmission at zero bias between two semi-infinite perfect crystals, from plane-wave PAW DFT in our DFT code, in r²SCAN, PBEsol and LAK (the meta-GGA of Lebeda, Aschebrock and Kümmel), all on one structure. The junction's potential comes from a slab of 110 atoms, with about 15 Å or more of each crystal, k-points that span 38 Å or more, a Gaussian smearing of 0.1 eV and no search for lower electronic states. Each crystal's potential comes from a bulk run of its own. The plane waves fade out smoothly around 480 eV in r²SCAN, 360 eV in PBEsol and 570 eV in LAK. The conductance per area, G, is averaged over the electrons' energies at 300 K, with the atoms at rest, and is summed over 572 inequivalent k-points in r²SCAN, which the program refined. With G₁ and G₂ the perfect crystals' ballistic conductances, the specific resistance is 1/G − (1/G₁ + 1/G₂)/2, a formula that takes the arriving electrons' directions to be randomised. 1 fΩ m² is 10⁻¹⁵ Ω m². Those sizes and methods are of the cell with 3.86 guests per nm². The clean boundary has the same cutoffs, in its own repeat.", "structure_found_by": "The clean boundary is flat, ordered and at 0 K. 664 trials on interatomic potentials, ranked by the learned potential PET-MAD, proposed its forms, at the crystal's own composition. r²SCAN relaxed the best in a periodic bicrystal, whose boundaries are about 13 Å apart, and this is the lowest that ended soundly, or the simplest that ties with it. It was then set between two perfect crystals at r²SCAN's lattice, which were held at the offset of that bicrystal's grains, and r²SCAN relaxed the 19 Å between them again, in a slab with about 7 Å or more of each. At 1.29 guests per nm², a learned potential proposed the guest's sites, r²SCAN relaxed 4 of them, and the lowest sound one was taken. Each denser cell starts from that site in a smaller repeat, with no new search, so it needn't be the lowest form at its coverage, and whether it would form wasn't calculated. Every cell was relaxed as a bicrystal with guests at one of its two boundaries, whose grains could part and slide, and then between perfect crystals as the clean one was. The guests are an ordered array, and not a random one. The dilute guest had no moment over 0.1 μB, so no cell has spin.", "tests": "On 15 ordered grain boundaries in 11 conductors, 25 Å of each crystal in the slab changed the resistance by at most 0.5%. Relaxing a region about 10 Å thicker around each of those boundaries changed its resistance by at most 2%. As a second code, SIESTA with TBtrans repeated 200 of our smaller ordered boundaries in PBEsol, on the same structures and by the same formula. Of those, 95 had a guest, and 183 were drawn at random. It gave no result on 2 more. Our DFT code's whole resistance differed from SIESTA's by a median 1.3%, and by at most 20%. In seven null tests, in which the guest was the host's own atom in a shaken supercell, the resistance came within 1.5% of the clean boundary's, and our margin for a real change is twice that. Without the refined run, what the guests add in the main method moved by a median 0.2% of the clean boundary's resistance, and by at most 3%, in 51 cells of 19 cases. A null test at copper's coherent twin was then 3.6% off, so without that run the margin is 7% at a boundary that reflects under a tenth.", "lab_check": "We found no usable measurement of what a known amount of an impurity adds to a boundary's resistance. On elemental metals' clean boundaries this method missed its lab check, as in earlier studies, since real polycrystals resisted up to several times as much.", "the_dilute_site": {"about": "In r²SCAN, PBEsol and RPBE, on r²SCAN's structures, scaled to each method's lattice, at a fixed length and at 0 K. A negative energy favours the boundary over the guest's lowest such site in the bulk. In 20 tests, twice the area moved such an energy by about 0.04 eV on average (3 to 6% of the mean size), and by 0.2 eV at most. The lab check above isn't of these energies.", "sort": "in place of Al", "distance_from_the_boundary's_plane_A": 1.29, "segregation_energy_eV": {"r²SCAN": -0.26, "PBEsol": -0.23, "RPBE": -0.25}}, "by_coverage": [{"guests_per_nm2": 1.29, "guests'_spacing_along_their_rows_and_between_those_A": [8.6, 9.0], "doubts": ["Some of these results are doubtful; see the notes after them."], "results": {"r²SCAN": {"specific_resistance_fOhm_m2": 0.632, "conductance_per_fOhm_m2": 0.6129, "perfect_crystal's_ballistic_conductance_per_fOhm_m2": 1.0, "percent_of_channels_reflected": 38.7, "program's_estimate_of_the_k_sum's_error_in_the_conductance_percent": 0.7}, "PBEsol": {"specific_resistance_fOhm_m2": 0.61, "conductance_per_fOhm_m2": 0.6236, "perfect_crystal's_ballistic_conductance_per_fOhm_m2": 1.01, "percent_of_channels_reflected": 38.0, "program's_estimate_of_the_k_sum's_error_in_the_conductance_percent": 0.8}, "LAK": {"specific_resistance_fOhm_m2": 0.657, "conductance_per_fOhm_m2": 0.6028, "perfect_crystal's_ballistic_conductance_per_fOhm_m2": 0.998, "percent_of_channels_reflected": 39.6, "program's_estimate_of_the_k_sum's_error_in_the_conductance_percent": 0.8}}, "clean_boundary's_specific_resistance_fOhm_m2": {"r²SCAN": 0.575, "PBEsol": 0.556, "LAK": 0.595}, "added_resistance_fOhm_m2": {"r²SCAN": 0.057, "PBEsol": 0.054, "LAK": 0.062}, "added_as_percent_of_the_clean": {"r²SCAN": 10, "PBEsol": 10, "LAK": 10}, "agreement": "All 3 methods with a value have it raise the resistance, by 10%.", "in_r²SCAN": {"guest's_neighbours_within_1.25_times_its_shortest_bonds_A": {"Ni": [2.31, 2.31, 2.39, 2.39, 2.47, 2.47], "Al": [2.5, 2.72, 2.76, 2.88, 2.88]}, "widening_over_the_clean_boundary_A": -0.03, "grains'_slide_from_the_start_A": 0.1, "largest_change_in_a_distance_under_3.5_A_from_the_start_A": 0.06, "guest's_Bader_charge_e": "left out, as the program doubted its basins"}, "notes_on_the_results": {"doubts": ["In r²SCAN and PBEsol and LAK this cell or the clean one lacks the second, refined self-consistent run, so their difference is less sure."]}}, {"guests_per_nm2": 3.86, "guests'_spacing_along_their_rows_and_between_those_A": [2.9, 9.0], "doubts": ["Some of these results are doubtful; see the notes after them."], "results": {"r²SCAN": {"specific_resistance_fOhm_m2": 0.792, "conductance_per_fOhm_m2": 0.5585, "perfect_crystal's_ballistic_conductance_per_fOhm_m2": 1.0, "percent_of_channels_reflected": 44.2, "program's_estimate_of_the_k_sum's_error_in_the_conductance_percent": 0.7}, "PBEsol": {"specific_resistance_fOhm_m2": 0.759, "conductance_per_fOhm_m2": 0.5704, "perfect_crystal's_ballistic_conductance_per_fOhm_m2": 1.01, "percent_of_channels_reflected": 43.3, "program's_estimate_of_the_k_sum's_error_in_the_conductance_percent": 0.7}, "LAK": {"specific_resistance_fOhm_m2": 0.824, "conductance_per_fOhm_m2": 0.5477, "perfect_crystal's_ballistic_conductance_per_fOhm_m2": 0.998, "percent_of_channels_reflected": 45.1, "program's_estimate_of_the_k_sum's_error_in_the_conductance_percent": 0.7}}, "clean_boundary's_specific_resistance_fOhm_m2": {"r²SCAN": 0.575, "PBEsol": 0.556, "LAK": 0.595}, "added_resistance_fOhm_m2": {"r²SCAN": 0.217, "PBEsol": 0.203, "LAK": 0.229}, "added_as_percent_of_the_clean": {"r²SCAN": 38, "PBEsol": 37, "LAK": 38}, "agreement": "All 3 methods with a value have it raise the resistance, by 37% to 38%.", "in_r²SCAN": {"guest's_neighbours_within_1.25_times_its_shortest_bonds_A": {"Ni": [2.3, 2.3, 2.36, 2.36, 2.4, 2.4], "Al": [2.48, 2.69, 2.79], "Si": [2.86, 2.86]}, "widening_over_the_clean_boundary_A": -0.1, "grains'_slide_from_the_start_A": 0.35, "largest_change_in_a_distance_under_3.5_A_from_the_start_A": 0.35, "guest's_Bader_charge_e": -0.26}, "notes_on_the_results": {"doubts": ["In r²SCAN and PBEsol and LAK this cell or the clean one lacks the second, refined self-consistent run, so their difference is less sure."]}}], "the_boundary": {"about": "In r²SCAN, for the clean boundary in the periodic bicrystal. A bond joins unlike atoms within 3.1 Å. An atom is disturbed if its neighbours lie, as a root mean square, over a tenth of the shortest bond from their places in either grain.", "lattice_constants_A": [2.864, 2.864, 2.864], "energy_J_m2": 1.22, "excess_volume_A3_per_A2": 0.39, "repeat's_area_A2": 25.9, "the_boundary's_plane_is": "a mirror", "disturbed_atoms_per_nm2": 38.6, "net_bonds_missing_per_nm2": 15.4, "shortest_distances_A": {"bicrystal": {"Al–Al": 2.55, "Al–Ni": 2.41, "Ni–Ni": 2.36}, "bulk": {"Al–Al": 2.86, "Al–Ni": 2.48, "Ni–Ni": 2.86}}}, "structure_at_3.86_guests_per_nm2": {"guest's_place_among_the_atoms_between_counted_from_0": 18, "repeat_in_the_plane_A": [[2.8638, 0.0, 0.0], [0.0, 9.056, 0.0]], "lower_crystal": {"fills_the_heights_below_A": 3.375, "vectors_A": [[2.8638, 0.0, 0.0], [0.0, 9.056, 0.0], [0.0, -2.7168, 0.9056]], "atoms_A": [["Ni", 0.001, 5.47, 4.733], ["Al", 1.433, 4.564, 6.545]]}, "atoms_between_A": [["Al", 1.433, 3.65, 3.832], ["Ni", 0.001, 8.186, 3.812], ["Al", 1.433, 0.935, 4.746], ["Ni", 0.001, 5.475, 4.712], ["Al", 1.433, 7.294, 5.634], ["Ni", 0.001, 2.741, 5.656], ["Al", 1.433, 4.575, 6.516], ["Ni", 0.001, 0.037, 6.584], ["Ni", 0.001, 6.391, 7.433], ["Al", 1.433, 1.832, 7.475], ["Ni", 0.001, 3.676, 8.313], ["Al", 1.433, 8.185, 8.387], ["Al", 1.433, 5.465, 9.215], ["Ni", 0.001, 0.907, 9.329], ["Al", 1.433, 2.787, 10.102], ["Ni", 0.001, 7.269, 10.23], ["Ni", 0.001, 4.583, 11.099], ["Al", 1.433, 0.028, 11.272], ["Si", 1.433, 6.335, 11.762], ["Ni", 0.001, 1.92, 11.781], ["Ni", 0.001, 7.822, 12.988], ["Al", 1.433, 3.471, 13.052], ["Ni", 0.001, 1.501, 14.117], ["Al", 1.433, 6.032, 14.225], ["Al", 1.433, 8.738, 14.887], ["Ni", 0.001, 4.187, 15.006], ["Al", 1.433, 2.389, 15.866], ["Ni", 0.001, 6.961, 15.936], ["Ni", 0.001, 0.58, 16.734], ["Al", 1.433, 5.125, 16.829], ["Ni", 0.001, 3.305, 17.673], ["Al", 1.433, 7.855, 17.711], ["Al", 1.433, 1.495, 18.577], ["Ni", 0.001, 6.045, 18.632], ["Al", 1.433, 4.215, 19.507], ["Ni", 0.001, 8.758, 19.508], ["Al", 1.433, 6.946, 20.43], ["Ni", 0.001, 2.399, 20.391], ["Al", 1.433, 0.599, 21.319], ["Ni", 0.001, 5.124, 21.321], ["Al", 1.433, 3.307, 22.217], ["Ni", 0.001, 7.842, 22.248]], "upper_crystal": {"fills_the_heights_above_A": 22.68, "vectors_A": [[-2.8638, 0.0, 0.0], [0.0, -9.056, 0.0], [0.0, 2.7168, 0.9056]], "atoms_A": [["Ni", 2.865, 3.312, 17.7], ["Al", 1.433, 4.217, 19.511]]}}, "run_times": ["r²SCAN relaxation between two leads, in our DFT code (74 atoms): 13 s on one H200.", "r²SCAN relaxation of a bicrystal and its third vector, in our DFT code (168 atoms): 159 s on 32 vCPUs (AMD EPYC).", "r²SCAN relaxation of a bicrystal and its third vector, in our DFT code (168 atoms): 9 s on one H200.", "r²SCAN relaxation between two leads, in our DFT code, 2 runs (74 to 222 atoms): 60 to 292 s each on 32 vCPUs (AMD EPYC).", "r²SCAN transmission in our DFT code (330 atoms): 450 s on one H100.", "PBEsol transmission in our DFT code (330 atoms): 332 s on one H100.", "LAK transmission in our DFT code (330 atoms): 479 s on one H100.", "r²SCAN transmission in our DFT code, 2 runs (110 atoms): 701 to 803 s each on 32 vCPUs (Intel Xeon).", "PBEsol transmission in our DFT code, 2 runs (110 atoms): 315 to 634 s each on 32 vCPUs (AMD EPYC, Intel Xeon).", "LAK transmission in our DFT code, 2 runs (110 atoms): 536 to 949 s each on 32 vCPUs (AMD EPYC, Intel Xeon).", "r²SCAN relaxation of a bicrystal and its third vector, in our DFT code, 2 runs (56 atoms): 21 to 62 s each on 16 vCPUs (AMD EPYC)."]}